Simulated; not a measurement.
{"property": "binding energies and charge levels of a defect pair", "host": "zinc-blende CdTe", "formula": "CdTe", "space_group": "F-43m", "defect": "a vacancy of Cd next to an interstitial H", "symbol": "v_Cd–H_i", "method": "The defects' values and the gaps are calculated by DFT, and not measured. The main ones are the hybrid HSE06's, with r²SCAN's beside them where those were obtained. The program is the DFT code, a plane-wave PAW code, at 420 eV, with one mean-value k-point in each supercell. In every functional the cell is held at r²SCAN's lattice, and the host's sites and the distances between them are r²SCAN's. At each charge r²SCAN relaxed many starts in the small cell (sites, bonds made or broken, spins and random moves), and the best of those in the main cell. HSE06 then relaxed the best few at the charges that might be stable, with further starts where a carrier might settle on one atom. Charged cells have Kumagai and Oba's correction (Phys. Rev. B 89, 195205), by our own code, with the static permittivity. Band edges are the perfect crystal's in the same functional, a hybrid's from a coarse mesh plus r²SCAN's change to a fine one, and they aren't shifted to the measured gap. As a check of the size, r²SCAN's lowest structures were relaxed again in the large cell. There is no spin–orbit coupling, dispersion term or vibrational energy. Each run's spin is collinear and fixed. Open shells with no net spin were tried only on dangling bonds in a covalent crystal, or where some moments had turned over by themselves. Holes on separate anions were mostly tried only with parallel spins, so their net spin is undecided.", "known_error": "Against 60 measured levels of pairs, most of them in Si and none a deep one in an oxide, this method's HSE06 missed by 0.09 eV on average and by at most 0.42, so close levels or spins may be in the wrong order, and 14 of the 60 came out metastable or at or beyond a band's edge. Against 18 measured binding energies HSE06 missed by 0.21 eV on average and by at most 0.74, nearly always binding too strongly. Other functionals' values weren't checked against measurements. Levels in wide-gap oxides and nitrides are probably less sure, since they move with the share of exact exchange. The large cell moved about 95% of r²SCAN's levels and bindings by 0.09 eV or less, though it tends to move a layered host's further. Searching 61 defects again, with three times the random moves, found a lower state in HSE06 for 5 of them, by 0.2 to 0.5 eV, and at 7 of 183 stable charges.", "definitions": "The two parts are nearest neighbours of their kinds of site, and an interstitial lies beside its partner or on an atom beside it. A binding energy is the separate parts' energy less the pair's, so it's positive where they attract. At a fixed charge the parts share it in the cheapest way that their counted states allow, which may leave a hole (h⁺) or an electron (e⁻) to the crystal. At a given Fermi level each has its own stable charge, and electrons come and go at that level. A neutral defect is the lowest of its neutral state and its charged ones with their carriers given to the crystal, at the band's edge or self-trapped. Each charge has the lowest sites, shape and spin that were found for it, so a level may join states on unlike sites. Levels are thermodynamic. Stable charges, structures and unlabelled values are HSE06's. A level at or just beyond an edge is of a localised state, and may lie inside the real gap, above all where HSE06's is too narrow. Another functional's values are for the same charges, from its own valence band, and may lie outside its own gap. They're left out where no such state was obtained in it, or its lowest isn't counted. A state isn't counted if a carrier has over 30% of its weight spread on the far half of the atoms, so shallow, hydrogen-like levels are missing, and such a donor or acceptor shows as charged across the gap. Nor is one in which the host breaks down at an extreme charge, by joining its anions with more holes than the parts bring or by further atoms leaving their sites, though most that have a milder charge's shape do count, as do most pairs with v_O at +2. Such states weren't searched in full. A state's energy is its cell's less the perfect cell's, with its electrons exchanged at the valence band's top and no reservoir for its atoms. Its nearest atoms are in Å from its middle. An atom's moment is the spin in its share of the cell, which can be a neighbour's dangling bond's. A small v is a vacancy.", "notes_with_values_in_HSE06_unless_they_name_another_method": ["Some of these results are doubtful; see the notes after them."], "band_gap_eV": {"HSE06": 1.51, "r2SCAN": 1.17}, "binding_energies": {"at_fixed_charge": [{"reaction": "v_Cd(0) + H_i(+1) → v_Cd–H_i(+1)", "binding_eV": {"HSE06": 0.8, "r2SCAN": 0.75, "r2SCAN_in_the_large_cell": 0.76}}, {"reaction": "v_Cd(-2) + H_i(+1) → v_Cd–H_i(-1)", "binding_eV": {"HSE06": 1.31, "r2SCAN": 1.26, "r2SCAN_in_the_large_cell": 1.26}}], "by_fermi_level_in_HSE06": [{"fermi_level": "the valence band's top", "reaction": "v_Cd(0) + H_i(+1) → v_Cd–H_i(+1)", "doubt": "Undecided, since in HSE06 it would move by -0.5 eV with the rearranged states that aren't counted.", "binding_eV": {"HSE06": 0.8}}, {"fermi_level": "mid-gap", "reaction": "v_Cd(-2) + H_i(+1) → v_Cd–H_i(-1)", "binding_eV": {"HSE06": 1.31}}, {"fermi_level": "the conduction band's bottom", "reaction": "v_Cd(-2) + H_i(-1) → v_Cd–H_i(-1) + 2 e⁻", "binding_eV": {"HSE06": 0.97}}], "between_neutral_defects_in_HSE06": {"binding_eV": {"HSE06": 1.89}, "with_their_carriers_in_the_crystal": ["H_i(+1)"]}}, "stable_charges_in_HSE06": [1, -1], "charge_transition_levels": [{"transition": "(+1/-1)", "above_valence_band_eV": {"HSE06": 0.29, "r2SCAN": -0.03, "r2SCAN_in_the_large_cell": -0.03}, "below_conduction_band_in_HSE06_eV": 1.22}], "levels_of_metastable_charges_between": [{"transition": "(+1/0)", "above_valence_band_eV": {"HSE06": 0.43}, "below_conduction_band_in_HSE06_eV": 1.09}, {"transition": "(0/-1)", "above_valence_band_eV": {"HSE06": 0.15}, "below_conduction_band_in_HSE06_eV": 1.36}], "parts_alone": {"v_Cd": {"stable_charges_in_HSE06": [0, -2], "charge_transition_levels": [{"transition": "(0/-2)", "above_valence_band_eV": {"HSE06": 0.54, "r2SCAN": 0.23, "r2SCAN_in_the_large_cell": 0.22}, "below_conduction_band_in_HSE06_eV": 0.97}], "levels_of_metastable_charges_between": [{"transition": "(0/-1)", "above_valence_band_eV": {"HSE06": 0.65, "r2SCAN": 0.14, "r2SCAN_in_the_large_cell": 0.12}, "below_conduction_band_in_HSE06_eV": 0.87}, {"transition": "(-1/-2)", "above_valence_band_eV": {"HSE06": 0.44, "r2SCAN": 0.32, "r2SCAN_in_the_large_cell": 0.32}, "below_conduction_band_in_HSE06_eV": 1.07}]}, "H_i": {"stable_charges_in_HSE06": [1, -1], "charge_transition_levels": [{"transition": "(+1/-1)", "above_valence_band_eV": {"HSE06": 1.34, "r2SCAN": 1.01, "r2SCAN_in_the_large_cell": 1.01}, "below_conduction_band_in_HSE06_eV": 0.17}], "levels_of_metastable_charges_between": [{"transition": "(0/-1)", "above_valence_band_eV": {"HSE06": 0.88, "r2SCAN": 0.56, "r2SCAN_in_the_large_cell": 0.56}, "below_conduction_band_in_HSE06_eV": 0.63}]}}, "states": [{"method": "HSE06", "charge": 1, "stable_for_fermi_levels_eV": [0.0, 0.29], "net_spin_μB": 0, "structure": "One H lies between the sites, with 1 Te at 1.66 Å. A 4-fold site of Cd is empty, 1.51 Å from the H. Of the host's other atoms, these have drawn together: Te–Te from 4.64 to 2.78 Å. Of the host's other atoms, these have drawn apart: Cd–Te from 2.84 to 4.30 Å and Cd–Te from 2.84 to 4.30 Å.", "energy_eV": {"HSE06": 8244.659}, "of_which_Kumagai_Oba_correction_eV": 0.038, "nearest_atoms": ["H 0.41 0.48 0.41", "Te 1.40 1.36 1.40", "Te 0.58 -2.21 -1.38", "Te -1.38 -2.21 0.59", "Te -1.88 1.03 -1.89", "Cd 2.91 2.96 -0.50", "Cd -0.50 2.96 2.91", "Cd 2.95 -0.59 2.94", "Cd 3.18 -0.08 -4.06", "Cd -4.06 -0.08 3.18"], "next_state_found": {"method": "HSE06", "higher_by_eV": {"HSE06": 0.52}, "net_spin_μB": 2, "structure": "One H lies between the sites, with 1 Te at 1.66 Å. A 4-fold site of Cd is empty, 1.49 Å from the H. Its largest moments, in μB, are 0.69 on Te, 0.16 on Te and 0.14 on Te."}}, {"method": "HSE06", "charge": 0, "stable_for_fermi_levels_eV": null, "net_spin_μB": 1, "structure": "One H lies between the sites, with 1 Te at 1.66 Å. A 4-fold site of Cd is empty, 1.46 Å from the H. Its largest moments, in μB, are 0.26 on Te and 0.21 on Te.", "energy_eV": {"HSE06": 8245.084}, "of_which_Kumagai_Oba_correction_eV": 0}, {"method": "HSE06", "charge": -1, "stable_for_fermi_levels_eV": [0.29, 1.51], "net_spin_μB": 0, "structure": "One H lies between the sites, with 1 Te at 1.66 Å. A 4-fold site of Cd is empty, 1.44 Å from the H.", "energy_eV": {"HSE06": 8245.237}, "of_which_Kumagai_Oba_correction_eV": 0.144, "nearest_atoms": ["H -0.42 -0.42 0.41", "Te -1.38 -1.38 1.38", "Te -1.08 1.89 -1.89", "Te 1.89 1.89 1.08", "Te 1.89 -1.08 -1.89", "Cd 0.54 -2.92 2.93", "Cd -2.93 -2.92 -0.54", "Cd -2.93 0.54 2.93"], "next_state_found": {"method": "HSE06", "higher_by_eV": {"HSE06": 0.23}, "net_spin_μB": 0, "structure": "One H lies between the sites, with 1 Te at 1.67 Å. A 4-fold site of Cd is empty, 4.84 Å from the H."}}], "search": {"charges_tried": [-3, -2, -1, 0, 1, 2, 3], "r2SCAN_relaxations_in_the_small_cell": 389, "r2SCAN_relaxations_in_the_main_cell": 34, "HSE06_relaxations": 10}, "host_crystal": {"lattice": "relaxed in r²SCAN", "primitive_cell_Å": ["3.2787 -3.2787 0.0000", "-3.2787 0.0000 -3.2787", "3.2787 3.2787 0.0000"], "atoms_Å": ["Cd 0.0000 0.0000 0.0000", "Te 1.6394 -1.6394 -1.6393"], "static_permittivity_in_r2SCAN_xx_yy_zz": [10.7, 10.7, 10.7], "supercells": {"small": {"atoms": 64, "nearest_image_Å": 13.1}, "main": {"atoms": 216, "nearest_image_Å": 19.7, "matrix": [[-3, -6, -3], [-3, 0, 3], [-3, 0, -3]], "k_point": [0.23, -0.23, -0.25]}, "large": {"atoms": 304, "nearest_image_Å": 24.1}}}, "notes_on_the_results": {"notes_with_values_in_HSE06_unless_they_name_another_method": ["v_Cd(+2) has a state in which atoms of the host have joined or left their sites to take the further holes, which isn't counted. It would lie under the less positive charges for a Fermi level below 0.26 eV."]}, "run_times": ["search of many r²SCAN relaxations, four at a time, in the small cell, 12 runs (63 to 65 atoms): 2,825 to 6,036 s each on 16 vCPUs (AMD EPYC).", "r²SCAN relaxation, in the main cell, 35 runs: 7 to 45 s each on one H100.", "HSE06 band edges, in the primitive cell (2 atoms): 16 s on 32 vCPUs (AMD EPYC).", "r²SCAN band edges, in the primitive cell, 2 runs (2 atoms): 8 to 29 s each on 32 vCPUs (AMD EPYC).", "HSE06 relaxation, in the main cell, 11 runs: 29 to 171 s each on one H100.", "r²SCAN relaxation, in the large cell, 3 runs: 12 to 20 s each on one H100."]}